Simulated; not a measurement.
{"property": "hyperfine couplings of a paramagnetic defect, as ESR and ENDOR would see them", "host": "α-Al₂O₃", "formula": "Al2O3", "defect": "F on a site of O next to Ge on a site of Al", "symbol": "F_O–Ge_Al", "charge": -1, "spin_S": "1/2", "method": "Every coupling is calculated by DFT, and not measured, in the plane-wave PAW program VASP 6.6.1 (a patched build), with the tensors as in Szász, Hornos, Marsman and Gali (Phys. Rev. B 88, 075202). Each is under its method's name: the screened hybrid HSE06; DD-PBE0, an unscreened hybrid with a share of 1/ε∞ = 0.322 of exact exchange (with ε∞ from r²SCAN in our DFT code); the meta-GGA r²SCAN; or the GGA PBEsol. With less exact exchange a trapped carrier tends to spread further. The cell has 190 sites, on r²SCAN's lattice from our DFT code, with the Γ point alone, a cutoff of 400 eV and the PAW files Al_GW, F, Ge_d_GW and O. The starting structure and the spin came from an earlier search over sites, shapes and spins, in r²SCAN and HSE06 in our DFT code. HSE06 relaxed it at that spin, aiming at forces under 0.05 eV/Å. Each method was then made self-consistent at that one structure and spin, from HSE06's orbitals. The contact term includes VASP's perturbative term for the core's polarisation at F and O, which VASP finds with a GGA's potential in every method. It leaves out the frozen core's polarisation at Al and Ge. The calculation is scalar-relativistic, with no spin–orbit coupling, and so has no g shift and no orbital term. It has no vibrations either. Nuclear spins, moments and abundances are from EasySpin's table, after Stone (IAEA INDC(NDS)-0658 and 0650).", "lab_check": "For nuclei other than transition-metal guests' own, the method passed its check against 73 measured couplings of 45 centres: HSE06's median error in a coupling's size was 7%, with 65 within 30%. DD-PBE0's was 7%, r²SCAN's 10% and PBEsol's 19%. HSE06's median error in 16 measured quadrupole couplings' sizes was 8%, and 58 of 71 centres had the point group of their source's model. Signs weren't checked, and many of the measured values were read from abstracts or from others' tables. Another 8 measured centres have no finished calculation.", "known_error": "In tests in HSE06 on a few centres, the largest coupling of the atom with the most spin changed by up to 7% in a cell twice as large (5 centres, in SiC, AlN, Si₃N₄ and HfO₂), by up to 3% with a higher cutoff and finer grids (9 centres), and by under 1% when relaxed further (10). In the first two of those tests, weaker couplings changed by up to 11% and 6%. All of those were at the Γ point. For five more centres in smaller cells of InGaZnO₄, In₂O₃ and ZnO, three of them at a mean-value point, the higher cutoff and finer grids changed none by over 4%. In narrower gaps the spin reaches further, and the errors are larger: for Se⁺ in Si, in PBEsol, 512 sites on a mesh changed the nearest Si's coupling by about 20%, and a weaker one by over a factor of two. Each PAW file was tested on a few small radicals or free ions, against all-electron X2C in PySCF in the same functional, with the coupling's operator by our own code. Each isotope below has VASP's error in a for the worst test with s-like spin, and for the worst with pure p or d spin, whose a comes from polarisation alone, where there was such a test. Those errors are percentages of the all-electron HSE06 value, and a positive one lies on the side away from zero. With p or d spin, much of r²SCAN's and PBEsol's difference from HSE06 in a is this error in the core's treatment, so b and the atoms' spins compare the functionals more fairly. The field gradients weren't tested in that way. Quadrupole couplings of B, Zn, Ga, Ge and In may be somewhat off. Searching 61 defects again, with three times the random moves, found a lower state at 7 of their 183 stable charges (4%).", "definitions": "Couplings are for H = S·A·I, with the state's whole spin S, and include the sign of the isotope's magnetic moment. The isotropic part a is the contact term. The axial part b is half of the dipolar principal value of largest size, so an axial tensor has a + 2b along its axis and a − b across it. At g = 2, 28.0 MHz splits a line by 1 mT. Vzz is the electric field gradient's principal value of largest size, and η is |Vxx − Vyy|/|Vzz|. In the methods other than HSE06, b and Vzz are from the principal values whose axes lie nearest to HSE06's. An atom's spin is the net spin, in electrons, of all the space that is nearer to it than to any other atom, so a vacancy's is shared among its neighbours. The parts by angular momentum are those within its PAW sphere, which misses much of a diffuse orbital and can take in some of a neighbour's. Places are in Å from the defect's middle. They and the axes are in the Cartesian frame of the primitive cell below. A small v is a vacancy.", "notes": ["In the search this charge was never the lowest, at any Fermi level in the gap, so it would be seen only out of equilibrium, as after light or irradiation.", "The quadrupole coupling of Al may be somewhat too small, through its PAW file."], "structure_in_HSE06": {"in_words": "One F lies 0.59 Å from a 4-fold site of O, with 3 Al at 1.80 to 2.02 Å, 1 O at 2.23 Å and 1 Ge at 2.24 Å. One Ge lies 0.71 Å from a 6-fold site of Al, with 2 O at 1.94 to 1.95 Å and 1 F at 2.24 Å. Those two atoms are 2.24 Å apart.", "atoms_as_element_x_y_z_spin": ["F -0.55 -0.97 0.05 0.02", "Ge 0.55 0.97 -0.05 0.56", "Al 0.63 -1.94 1.01 0.00", "O -0.26 2.73 0.12 0.03", "O 2.49 0.89 0.10 0.03", "Al -1.92 -0.47 1.44 0.00", "Al -1.85 -0.39 -1.38 0.00", "O -2.65 -1.71 0.08 0.00", "O -0.90 -1.81 2.27 0.00", "O -0.17 -3.35 0.10 0.00", "O -1.11 -1.92 -2.10 0.00"]}, "spin_on_all_atoms_by_element": {"HSE06": {"Al": 0.07, "F": 0.02, "Ge": 0.56, "O": 0.36}, "DD-PBE0": {"Al": 0.06, "F": 0.02, "Ge": 0.56, "O": 0.36}, "r²SCAN": {"Al": 0.06, "F": 0.01, "Ge": 0.56, "O": 0.37}, "PBEsol": {"Al": 0.08, "F": 0.02, "Ge": 0.52, "O": 0.38}}, "isotopes": {"¹⁹F": {"I": "1/2", "γ/2π_MHz/T": 40.078, "natural_abundance_percent": 100.0, "tests_on_radicals": {"with s-like spin": {"all_electron_a_in_HSE06_MHz": 999, "VASP's_error_percent": {"HSE06": -1, "r²SCAN": 7, "PBEsol": 0}}, "with pure p spin": {"all_electron_a_in_HSE06_MHz": 153, "VASP's_error_percent": {"HSE06": 32, "r²SCAN": 205, "PBEsol": 59}}, "VASP's_error_in_b_in_HSE06_percent": 1}}, "⁷³Ge": {"I": "9/2", "γ/2π_MHz/T": -1.49, "Q_barn": -0.19, "natural_abundance_percent": 7.73, "tests_on_radicals": {"with s-like spin": {"all_electron_a_in_HSE06_MHz": -209, "VASP's_error_percent": {"HSE06": -3, "r²SCAN": -4, "PBEsol": 0}}, "with pure p spin": {"all_electron_a_in_HSE06_MHz": -60.2, "VASP's_error_percent": {"HSE06": -12, "r²SCAN": -18, "PBEsol": 1}}, "VASP's_error_in_b_in_HSE06_percent": -1}}, "¹⁷O": {"I": "5/2", "γ/2π_MHz/T": -5.774, "Q_barn": -0.0256, "natural_abundance_percent": 0.038, "tests_on_radicals": {"with s-like spin": {"all_electron_a_in_HSE06_MHz": -275, "VASP's_error_percent": {"HSE06": 3, "r²SCAN": 15, "PBEsol": 6}}, "with pure p spin": {"all_electron_a_in_HSE06_MHz": -58.8, "VASP's_error_percent": {"HSE06": 5, "r²SCAN": 69, "PBEsol": 19}}, "VASP's_error_in_b_in_HSE06_percent": 2}}, "²⁷Al": {"I": "5/2", "γ/2π_MHz/T": 11.103, "Q_barn": 0.1466, "natural_abundance_percent": 100.0, "tests_on_radicals": {"with s-like spin": {"all_electron_a_in_HSE06_MHz": 640, "VASP's_error_percent": {"HSE06": -1, "r²SCAN": -5, "PBEsol": 0}}, "with pure p spin": {"all_electron_a_in_HSE06_MHz": -118, "VASP's_error_percent": {"HSE06": 4, "r²SCAN": 11, "PBEsol": -4}}, "VASP's_error_in_b_in_HSE06_percent": 0}}}, "about_the_shells": "No symmetry was imposed on the runs. The approximate point group has those of the crystal's operations that keep the nearby atoms within 0.07 Å (0.2 Å in a flexible network, if its bonds match), and the main spins and their couplings within 15%, in HSE06 or on a mesh if one was run. Spins and tensors are averaged over it, since the supercell and its k-point often have less symmetry than the defect. Where they split like nuclei by more than that, the group found is too low. A shell is the nuclei of one element that lie about as far from the defect's middle and whose principal values match within about 5% of the largest, by symmetry or by chance. Its values are their mean, and its place, neighbours and axis are those of one of them. Only the defect's own atoms, those with the most spin and the most strongly coupled are given, and none that lies nearly as close to the defect's image in the next cell. The values are for one frozen structure, whose spin can be gathered on fewer atoms than ESR finds. A real centre that hops or tunnels between like distortions shows their average, and one on another of the host's sites may differ.", "approximate_point_group": "C1", "shells": [{"nucleus": "¹⁹F", "count": 1, "role": "the defect's own", "place_Å": "-0.55 -0.97 0.05", "from_the_nearest_atom_with_the_most_spin_Å": 2.24, "neighbours": "3 Al at 1.80 to 2.02 Å", "spin_on_each_atom": {"HSE06": 0.018, "DD-PBE0": 0.017, "r²SCAN": 0.015, "PBEsol": 0.023}, "spin_in_its_sphere_in_HSE06": {"s": -0.001, "p": 0.003}, "isotropic_a_MHz": {"HSE06": -98.5, "DD-PBE0": -108, "r²SCAN": -113, "PBEsol": -53.3}, "core's_part_of_a_in_HSE06_MHz": -8.0, "axial_b_MHz": {"HSE06": 23.8, "DD-PBE0": 24.2, "r²SCAN": 24.4, "PBEsol": 22.9}, "principal_values_in_HSE06_MHz": [-133, -112, -50.9], "axis_of_b_in_HSE06": "0.03 0.06 1.00"}, {"nucleus": "⁷³Ge", "count": 1, "role": "the defect's own and the one with the most spin in HSE06", "place_Å": "0.55 0.97 -0.05", "neighbours": "2 O at 1.94 to 1.95 Å", "spin_on_each_atom": {"HSE06": 0.556, "DD-PBE0": 0.562, "r²SCAN": 0.556, "PBEsol": 0.517}, "spin_in_its_sphere_in_HSE06": {"s": 0.015, "p": 0.389, "d": 0.003}, "isotropic_a_MHz": {"PBEsol": -21.8}, "axial_b_MHz": {"HSE06": -44.8, "DD-PBE0": -45.4, "r²SCAN": -46.0, "PBEsol": -41.6}, "principal_values_in_HSE06_MHz": [-94.9, 40.7, 38.5], "axis_of_b_in_HSE06": "-0.01 -0.02 1.00", "quadrupole_coupling_eQVzz/h_MHz": {"HSE06": 144, "DD-PBE0": 147, "r²SCAN": 145, "PBEsol": 129}, "η_in_HSE06": 0.05}, {"nucleus": "¹⁷O", "count": 1, "place_Å": "-1.17 1.05 2.27", "from_the_nearest_atom_with_the_most_spin_Å": 2.89, "neighbours": "4 Al at 1.87 to 1.98 Å", "spin_on_each_atom": {"HSE06": 0.058, "DD-PBE0": 0.057, "r²SCAN": 0.058, "PBEsol": 0.06}, "spin_in_its_sphere_in_HSE06": {"s": 0.007, "p": 0.024}, "isotropic_a_MHz": {"HSE06": -66.0, "DD-PBE0": -64.6, "r²SCAN": -68.4, "PBEsol": -76.7}, "core's_part_of_a_in_HSE06_MHz": 3.33, "axial_b_MHz": {"HSE06": -5.68, "DD-PBE0": -5.72, "r²SCAN": -5.93, "PBEsol": -5.53}, "principal_values_in_HSE06_MHz": [-77.3, -60.4, -60.1], "axis_of_b_in_HSE06": "0.79 -0.11 -0.60", "quadrupole_coupling_eQVzz/h_MHz": {"HSE06": 2.55, "DD-PBE0": 2.57, "r²SCAN": 2.46, "PBEsol": 2.33}, "η_in_HSE06": 0.53}, {"nucleus": "¹⁷O", "count": 1, "place_Å": "1.33 -0.61 2.27", "from_the_nearest_atom_with_the_most_spin_Å": 2.91, "neighbours": "4 Al at 1.88 to 1.96 Å", "spin_on_each_atom": {"HSE06": 0.054, "DD-PBE0": 0.054, "r²SCAN": 0.055, "PBEsol": 0.056}, "spin_in_its_sphere_in_HSE06": {"s": 0.006, "p": 0.023}, "isotropic_a_MHz": {"HSE06": -55.5, "DD-PBE0": -54.6, "r²SCAN": -58.4, "PBEsol": -63.5}, "core's_part_of_a_in_HSE06_MHz": 3.29, "axial_b_MHz": {"HSE06": -5.36, "DD-PBE0": -5.41, "r²SCAN": -5.64, "PBEsol": -5.18}, "principal_values_in_HSE06_MHz": [-66.2, -50.3, -50.1], "axis_of_b_in_HSE06": "-0.48 0.66 -0.58", "quadrupole_coupling_eQVzz/h_MHz": {"HSE06": 2.65, "DD-PBE0": 2.67, "r²SCAN": 2.54, "PBEsol": 2.44}, "η_in_HSE06": 0.21}, {"nucleus": "¹⁷O", "count": 1, "place_Å": "-1.04 0.91 -2.26", "from_the_nearest_atom_with_the_most_spin_Å": 2.72, "neighbours": "3 Al at 1.77 to 1.87 Å", "spin_on_each_atom": {"HSE06": 0.046, "DD-PBE0": 0.046, "r²SCAN": 0.046, "PBEsol": 0.046}, "spin_in_its_sphere_in_HSE06": {"s": 0.004, "p": 0.022}, "isotropic_a_MHz": {"HSE06": -40.8, "DD-PBE0": -41.5, "r²SCAN": -42.5, "PBEsol": -37.9}, "core's_part_of_a_in_HSE06_MHz": 3.38, "axial_b_MHz": {"HSE06": -5.1, "DD-PBE0": -5.15, "r²SCAN": -5.41, "PBEsol": -5.06}, "principal_values_in_HSE06_MHz": [-51.0, -35.8, -35.6], "axis_of_b_in_HSE06": "0.60 0.03 0.80", "quadrupole_coupling_eQVzz/h_MHz": {"HSE06": 3.46, "DD-PBE0": 3.5, "r²SCAN": 3.3, "PBEsol": 3.16}, "η_in_HSE06": 0.62}, {"nucleus": "¹⁷O", "count": 1, "place_Å": "1.50 2.38 2.25", "from_the_nearest_atom_with_the_most_spin_Å": 2.86, "neighbours": "4 Al at 1.87 to 1.99 Å", "spin_on_each_atom": {"HSE06": 0.042, "DD-PBE0": 0.042, "r²SCAN": 0.043, "PBEsol": 0.043}, "spin_in_its_sphere_in_HSE06": {"s": 0.004, "p": 0.017}, "isotropic_a_MHz": {"HSE06": -41.6, "DD-PBE0": -40.9, "r²SCAN": -44.8, "PBEsol": -47.1}, "core's_part_of_a_in_HSE06_MHz": 2.52, "axial_b_MHz": {"HSE06": -4.1, "DD-PBE0": -4.16, "r²SCAN": -4.42, "PBEsol": -3.88}, "principal_values_in_HSE06_MHz": [-49.8, -37.5, -37.5], "axis_of_b_in_HSE06": "0.43 0.74 0.52", "quadrupole_coupling_eQVzz/h_MHz": {"HSE06": 2.26, "DD-PBE0": 2.27, "r²SCAN": 2.18, "PBEsol": 2.07}, "η_in_HSE06": 0.4}, {"nucleus": "¹⁷O", "count": 1, "place_Å": "1.31 2.33 -2.20", "from_the_nearest_atom_with_the_most_spin_Å": 2.65, "neighbours": "3 Al at 1.79 to 1.88 Å", "spin_on_each_atom": {"HSE06": 0.044, "DD-PBE0": 0.044, "r²SCAN": 0.044, "PBEsol": 0.044}, "spin_in_its_sphere_in_HSE06": {"s": 0.004, "p": 0.021}, "isotropic_a_MHz": {"HSE06": -37.6, "DD-PBE0": -38.3, "r²SCAN": -40.4, "PBEsol": -34.2}, "core's_part_of_a_in_HSE06_MHz": 3.25, "axial_b_MHz": {"HSE06": -4.87, "DD-PBE0": -4.93, "r²SCAN": -5.21, "PBEsol": -4.79}, "principal_values_in_HSE06_MHz": [-47.3, -32.7, -32.7], "axis_of_b_in_HSE06": "-0.26 -0.61 0.75", "quadrupole_coupling_eQVzz/h_MHz": {"HSE06": 3.04, "DD-PBE0": 3.07, "r²SCAN": 2.89, "PBEsol": 2.77}, "η_in_HSE06": 0.64}, {"nucleus": "²⁷Al", "count": 1, "place_Å": "0.55 0.95 2.98", "from_the_nearest_atom_with_the_most_spin_Å": 3.03, "neighbours": "6 O at 1.87 to 2.03 Å", "spin_on_each_atom": {"HSE06": 0.045, "DD-PBE0": 0.044, "r²SCAN": 0.045, "PBEsol": 0.048}, "spin_in_its_sphere_in_HSE06": {"s": 0.002, "p": 0.004, "d": 0.004}, "isotropic_a_MHz": {"HSE06": 18.6, "DD-PBE0": 14.8, "r²SCAN": 19.8, "PBEsol": 39.9}, "axial_b_MHz": {"HSE06": 3.58, "DD-PBE0": 3.5, "r²SCAN": 3.56, "PBEsol": 3.76}, "principal_values_in_HSE06_MHz": [25.7, 15.0, 15.0], "axis_of_b_in_HSE06": "0.01 0.02 1.00", "quadrupole_coupling_eQVzz/h_MHz": {"HSE06": 3.26, "DD-PBE0": 3.34, "r²SCAN": 3.07, "PBEsol": 2.98}, "η_in_HSE06": 0.18}], "agreement_between_methods": {"about": "Each is against HSE06. The overlap is 1 − Σ|s − s′|/Σ(|s| + |s′|) over all atoms, and is 1 where their spins are the same. The counts and the mean are over the shells above that have a principal value of 5 MHz or more in HSE06, and the mean is of the changes' sizes, in the principal value whose axis lies nearest to that of HSE06's largest.", "DD-PBE0": {"overlap_of_the_atoms'_spins": 0.99, "shells_with_the_same_sign_of_a": "8 of 8", "same_strongest_shell": true, "mean_change_in_the_largest_principal_value_percent": 4}, "r²SCAN": {"overlap_of_the_atoms'_spins": 0.99, "shells_with_the_same_sign_of_a": "8 of 8", "same_strongest_shell": true, "mean_change_in_the_largest_principal_value_percent": 6}, "PBEsol": {"overlap_of_the_atoms'_spins": 0.96, "shells_with_the_same_sign_of_a": "8 of 8", "same_strongest_shell": false, "mean_change_in_the_largest_principal_value_percent": 23}}, "host_crystal": {"space_group": "R-3c", "primitive_cell_Å": ["-4.7596 0.0000 0.0000", "2.3798 -4.1219 0.0000", "-2.3798 1.3740 4.3321"], "supercell_matrix": [[-2, -3, -1], [0, 2, -1], [3, 0, -1]], "nearest_image_Å": 12.7}, "run_times": ["a rough start in PBEsol or PBEsol+U, an HSE06 relaxation, and the couplings in HSE06 and then in the three other methods, in VASP (190 atoms): 3,676 s on 16 vCPUs (Intel Xeon)."]}